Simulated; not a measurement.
{"formula": "CsRb2VSe4", "space_group": "I-42m", "property": "spin–orbit splittings at the band edges", "method": {"name": "r²SCAN with spin–orbit coupling", "program": "dft", "known_error": "In our tests on 11 semiconductors with no atom heavier than tellurium, r²SCAN's split-off energies were typically 5% under the measured ones (in Carrier and Wei, arXiv:cond-mat/0403409), while its gaps are usually too narrow, and its spin splittings have had only one test against measurement (Sakano et al., arXiv:1205.3005)."}, "notes": ["The bands, and so the gap, were made self-consistent with spin–orbit coupling, with no atom moved.", "Coordinates of k are in the reciprocal axes of the conventional cell.", "The remaining notes are on the crystal's structure and ground state.", "The gap in r²SCAN+rVV10 is typically 20 to 30% too narrow, by our tests."], "values": {"r²SCAN_gap_without_the_coupling_eV": 1.47, "r²SCAN_gap_with_the_coupling_eV": 1.43, "valence_top_at": "zone-boundary point k = (0, 0, 1)", "conduction_bottom_at": "zone-boundary point k = (0, 0, 1)", "valence_split_off_energy_eV": 0.18, "valence_spin_splitting_meV": 0, "valence_spin_splitting_coefficient_α_eV_Å": "under 0.05", "conduction_spin_splitting_meV": 0, "conduction_spin_splitting_coefficient_α_eV_Å": "under 0.05"}, "structure": {"cell": {"a": 8.146, "c": 8.502}, "sites": [["Cs", "2a", 0, 0, 0], ["Rb", "4c", 0, 0.5, 0], ["V", "2b", 0, 0, 0.5], ["Se", "8i", 0.1621, 0.1621, 0.3446]], "relaxed_in": "r²SCAN+rVV10", "starting_structure": "a calculated one from the Open Quantum Materials Database"}, "ground_state": {"method": "r²SCAN+rVV10", "program": "dft", "energy_above_hull_meV_per_atom": 72, "magnetic_order": "none"}, "notes_on_the_results": {"notes": ["Without the coupling, the valence edge at the zone-boundary point k = (0, 0, 1) has three levels within 74 meV. With it, the second pair of levels there lies 52 meV lower than the first, and the third 217 meV lower. That fits one threefold level which the crystal field has split, with a split-off energy of 183 meV, though the levels' orbitals weren't examined.", "Without the coupling, the conduction edge isn't a threefold level that lies clear of the other bands, so it gets no split-off energy.", "Spins at the valence edge: the band's two branches lie within 1 meV of each other. Near the zone-boundary point k = (0, 0, 1) they have no splitting that is linear in k, or one with a coefficient under 0.05 eV Å. The fit gives about 0.038, which is too small to be resolved here.", "Spins at the conduction edge: the band's two branches lie within 1 meV of each other. Near the zone-boundary point k = (0, 0, 1) they have no splitting that is linear in k, or one with a coefficient under 0.05 eV Å. The fit gives about 0.022, which is too small to be resolved here."]}, "run_times": {"this_property": ["r²SCAN single point, 2 runs (8 atoms): 10 s (32 k-points) and 20 s (192 k-points) on 4 vCPUs (Intel Xeon).", "r²SCAN single point with band energies, 2 runs (8 atoms, 32 k-points): 11 s (bands at 3 k-points) and 24 s (bands at 37 k-points) on 4 vCPUs (Intel Xeon).", "r²SCAN+SOC single point with band energies (8 atoms, 32 k-points, with a search for the band edges over many further k-points): 41 s on 16 vCPUs (Intel Xeon).", "Together these used 15 vCPU-minutes."]}}